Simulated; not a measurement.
{"formula": "Cr3O8", "space_group": "C2/m", "property": "band gap", "method": {"name": "HSE06, without phonons or spin–orbit coupling", "program": "dft", "known_error": "In our tests on 44 magnetic insulators of 3d metals, HSE06 missed the measured gap, mostly an edge of absorption, by 0.7 eV on average, and was usually too wide."}, "notes": ["Whether the gap is direct is judged in the zone of the magnetic cell, which is twice as large as the crystal's primitive cell and folds its bands.", "The remaining notes are on the crystal's structure and ground state.", "r²SCAN+U+rVV10 can choose the wrong magnetic order, or give one to a crystal that really has none."], "caution": "The crystal's structure or ground state is in some doubt; see the notes after the results.", "structure": {"cell": {"a": 8.709, "b": 5.363, "c": 5.848, "beta": 89.1}, "sites": [["Cr", "2a", 0, 0, 0], ["Cr", "4i", 0.3539, 0, 0.259], ["O", "4i", 0.2157, 0, 0.0717], ["O", "4i", 0.2902, 0, 0.5103], ["O", "8j", 0.035, 0.2451, 0.7798]], "relaxed_in": "r²SCAN+U+rVV10 (U = 1 eV on Cr)", "starting_structure": "a calculated one from the Materials Project"}, "values": {"band_gap_eV": 2.05, "gap_type": "indirect, but nearly direct", "least_direct_gap_eV": 2.06, "sizes_of_the_largest_moments_within_atomic_spheres_μB": {"Cr": 1.65}}, "ground_state": {"method": "r²SCAN+U+rVV10", "program": "dft", "energy_above_hull_meV_per_atom": 99, "band_gap_eV": 0.85, "magnetic_order": "antiferromagnetic"}, "notes_on_the_results": {"notes": ["The remaining notes are on the crystal's structure and ground state.", "The crystal's relaxation moved far from the starting structure.", "Another structure of this formula, one from Alexandria in space group Pnnm, lies 7 meV per atom below the crystal.", "In its magnetic order, a distortion shifts atoms by up to 0.01 Å, which is averaged out in the structure that is given."]}, "run_times": {"this_property": ["HSE06 single point with band energies (22 atoms, 24 k-points, bands at 5 k-points, spin-polarised): 59 s on 16 vCPUs (AMD EPYC)."]}}